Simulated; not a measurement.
{"formula": "BiCr3(BO3)4", "space_group": "R32", "property": "orbital make-up of the electronic states", "method": {"name": "r²SCAN+U (U = 1 eV on Cr), with Löwdin's projections of the states", "program": "our DFT code", "known_error": "In our tests on eleven compounds of Cr to Ni, VASP's U, which acts on other orbitals than our DFT code's, gave the d states 1 to 9 points more of the valence edge, in one made the lowest empty state another band's, and moved the d states' centre up by up to 0.4 eV and the anion's p down by up to 0.6 in the five where those were compared, while another choice of orbitals often changes a share by 10 to 60% of itself."}, "notes": ["Our DFT code projects the states on free atoms' orbitals, made orthogonal by Löwdin's method, and our own script averages over energy, so counts and shares are approximate.", "A shell's centre is the mean energy of the middle 80% of its filled states, over all its element's atoms, and its marks are the means around their 10% and 90% points. Its count includes its share of the bonds, so a formally empty shell has one too.", "What a shell has below the lowest energy that is counted, as in the 2s bands of N, O and F, is left out, so its count can be short.", "Energies are from the valence-band top, and states are counted down to −12 eV, or −17 for Bi 6s. A shell may have gaps between its marks, so its centre is a mean and needn't be a level. Weight in a distant band can pull a mark far out, and the centre too.", "The U lowers the filled states of the shell that it acts on and raises the empty ones, so these figures depend on its size.", "The shares of the highest filled and the lowest empty state are means over any states that are degenerate with them. Those within 0.3 eV can differ, since a flatter band nearby can outweigh that state.", "The rest of the states lies in shells that aren't named, such as most elements' outer s, or in no orbital, as between the atoms. Most metals' empty p shells aren't projected on, so their neighbours' counts and shares take in part of that weight.", "These states are calculated without spin–orbit coupling, which would split Bi 6p.", "The remaining notes are on the crystal's structure and ground state.", "In our tests on oxides, the gap in r²SCAN with a U missed measured ones by 0.5 eV on average, and was about as often too wide as too narrow.", "With spin–orbit coupling a gap in r²SCAN+U is usually too narrow, so it needn't be nearer the real one than the gap without.", "r²SCAN+U can choose the wrong magnetic order, or give one to a crystal that really has none."], "values": {"filled_shells": {"Bi 6s": {"electrons_per_atom": 1.9, "centre_eV": -8.88, "lower_mark_eV": -10.6, "upper_mark_eV": -1.6}, "Bi 6p": {"electrons_per_atom": 1.2, "centre_eV": -4.85, "lower_mark_eV": -6.9, "upper_mark_eV": -2.0}, "Cr 3d": {"electrons_per_atom": 4.0, "centre_eV": -2.43, "lower_mark_eV": -6.2, "upper_mark_eV": -0.5}, "B 2p": {"electrons_per_atom": 1.0, "centre_eV": -5.73, "lower_mark_eV": -7.1, "upper_mark_eV": -2.9}, "O 2p": {"electrons_per_atom": 5.0, "centre_eV": -4.11, "lower_mark_eV": -7.3, "upper_mark_eV": -1.5}}, "shares_within_0.3_eV_of_the_valence_band_top_percent": {"O 2p": 47, "Cr 3d": 47, "Bi 6s": 2, "B 2p": 1, "the rest": 3}, "shares_within_0.3_eV_of_the_conduction_band_bottom_percent": {"Cr 3d": 68, "O 2p": 14, "B 2p": 3, "Bi 6p": 2, "the rest": 12}, "shares_of_the_highest_filled_state_percent": {"O 2p": 49, "Cr 3d": 39, "Bi 6s": 7, "B 2p": 2, "the rest": 3}, "shares_of_the_lowest_empty_state_percent": {"Cr 3d": 68, "O 2p": 8, "Bi 6p": 7, "B 2p": 1, "the rest": 16}, "other_spins_edge_below_the_valence_band_top_eV": 0.82, "other_spins_edge_above_the_conduction_band_bottom_eV": 0.5, "top_and_bottom_have_opposite_spins": false}, "structure": {"cell": {"a": 9.535, "c": 7.522}, "sites": [["Bi", "3a", 0, 0, 0], ["Cr", "9d", 0.5562, 0, 0], ["B", "3b", 0, 0, 0.5], ["B", "9e", 0.4431, 0, 0.5], ["O", "9e", 0.5879, 0, 0.5], ["O", "9e", 0.8552, 0, 0.5], ["O", "18f", 0.03, 0.218, 0.185]], "relaxed_in": "r²SCAN+U (U = 1 eV on Cr)", "starting_structure": "a calculated one from the Alexandria database"}, "ground_state": {"method": "r²SCAN+U", "program": "our DFT code", "energy_above_hull_meV_per_atom": 7, "magnetic_order": "ferromagnetic"}, "run_times": {"this_property": ["Our DFT code, r²SCAN+U single point with density of states (20 atoms, 5×5×5 k-mesh, 10×10×10 k-mesh for the density of states, spin-polarised): 49 s on 16 vCPUs (AMD EPYC)."]}}